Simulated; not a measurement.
{"formula": "V5WRh2", "space_group": "Amm2", "property": "relaxed structure and formation energy", "method": {"name": "r²SCAN", "program": "dft", "known_error": "On magnetic metals in our tests, it missed measured formation enthalpies by 0.08 eV per atom and volumes by 2% on average. Its competing phases and elements may have used any of our builds. Put on one zero, their energies agreed within 0.13 meV per atom in nine of ten, but about one magnetic run in fifty ended in another state."}, "notes": ["A learned potential took the relaxation's first steps, and DFT finished it. No distortion of lower symmetry was looked for, except any that an order of spins or orbitals brings, so the crystal may be unstable against one.", "The values with spin–orbit coupling rest on a further run, with no atom moved and the spins started along c. All the others leave it out.", "The hull is built from a list of measured and predicted phases of these elements, in the same method. Most of those were relaxed by a learned potential and then loosely by DFT, which in a few left the potential's cell as it was.", "In our tests the cohesive energies of 22 transition metals missed by 0.4 eV per atom on average, and a compound carries its elements' errors in proportion.", "The states at the Fermi level are averaged over about 0.1 eV.", "A label such as V1 counts that element's sites, in the structure's order.", "The formation energy is relative to bcc V, bcc W and fcc Rh.", "Our list of phases has no other structure of this formula, so none was compared."], "caution": "Some of these results are doubtful; see the notes after them.", "structure": {"cell": {"a": 4.217, "b": 6.059, "c": 8.537}, "sites": [["V", "2a", 0, 0, 0], ["V", "4d", 0, 0.2438, 0.2506], ["V", "4e", 0.5, 0.2392, 0.0038], ["W", "2b", 0.5, 0, 0.2555], ["Rh", "2a", 0, 0, 0.5099], ["Rh", "2b", 0.5, 0, 0.7474]], "relaxed_in": "r²SCAN", "before_relaxation": {"source": "a calculated one from the Open Quantum Materials Database", "space_group": "Amm2", "cell": {"a": 4.214, "b": 6.066, "c": 8.557}, "sites": [["V", "2a", 0, 0, 0], ["V", "4d", 0, 0.2428, 0.249], ["V", "4e", 0.5, 0.2362, 0.0037], ["W", "2b", 0.5, 0, 0.2557], ["Rh", "2a", 0, 0, 0.5086], ["Rh", "2b", 0.5, 0, 0.7483]]}}, "values": {"formation_energy_eV_per_atom": -0.255, "energy_above_hull_meV_per_atom": 78, "cohesive_energy_eV_per_atom": 5.53, "band_gap_eV": 0.0, "states_at_fermi_level_per_eV_per_atom": 0.93, "unenhanced_sommerfeld_coefficient_mJ_per_K2_per_mol_of_atoms": 2.19, "density_g_per_cm3": 9.81, "volume_Å3_per_atom": 13.63, "magnetic_order": "ferrimagnetic", "kind_of_order_is_decided_in_this_method": false, "net_moment_μB_per_formula_unit": 0.88, "formation_energy_with_spin_orbit_eV_per_atom": -0.25, "band_gap_with_spin_orbit_eV": 0.0, "states_at_fermi_level_with_spin_orbit_per_eV_per_atom": 0.93, "dimensions_of_bonding": 3, "is_polar": true, "nearest_neighbours_Å": {"V–V": 2.56, "V–W": 2.57, "V–Rh": 2.58}, "neighbours": {"V1": "8 V (4 at 2.56, 2 at 2.60 and 2 at 2.63 Å), 4 Rh (2 at 3.02 and 2 at 3.03 Å) and 2 W at 3.03 Å", "V2": "2 W at 2.57 Å, 4 Rh (1 at 2.58, 2 at 2.62 and 1 at 2.66 Å) and 8 V (2 at 2.60 to 2.63 and 6 at 2.95 to 3.10 Å)", "V3": "8 V (2 at 2.56 and 6 at 2.90 to 3.16 Å), 2 W at 2.59 and 2.64 Å and 4 Rh (1 at 2.61, 1 at 2.63 and 2 at 2.64 Å)", "W": "10 V (8 at 2.57 to 2.64 and 2 at 3.03 Å) and 4 Rh at 3.03 Å", "Rh1": "10 V (8 at 2.58 to 2.66 and 2 at 3.03 Å), 2 Rh at 2.93 Å and 2 W at 3.03 Å", "Rh2": "10 V (8 at 2.61 to 2.63 and 2 at 3.02 Å), 2 Rh at 2.93 Å and 2 W at 3.03 Å"}, "lowest_mixture_of_other_formulas": [{"formula": "V3Rh", "space_group": "Pm-3n", "share_of_atoms": 0.679, "formation_energy_eV_per_atom": -0.365, "structure_is_from": "the Materials Project"}, {"formula": "VRh", "space_group": "Cmmm", "share_of_atoms": 0.161, "formation_energy_eV_per_atom": -0.442, "structure_is_from": "the Materials Project"}, {"formula": "V2W7", "space_group": "P-3m1", "share_of_atoms": 0.161, "formation_energy_eV_per_atom": -0.087, "structure_is_by_analogy": true}], "energy_above_that_mixture_meV_per_atom": 78}, "notes_on_the_results": {"notes": ["The magnetic order is undecided, since the lowest states are too close to rank with confidence. DFT often gives a metal weak moments that the real one lacks, so this one's may not be real."]}, "run_times": {"relaxation_and_ground_state": ["The learned potential PET-OMat, first guess at the structure, which DFT may not use (8 atoms): 7 s on 4 vCPUs (AMD EPYC).", "r²SCAN single point (8 atoms, 90 k-points, spin-polarised): 26 s on 4 vCPUs (AMD EPYC).", "r²SCAN single point, 6 runs (16 atoms, 144 k-points, spin-polarised, light settings): 87 s to 6.0 min each on 16 vCPUs (Intel Xeon), summing to 22 min.", "r²SCAN relaxation, 4 runs: from 18 s (8 atoms, 360 k-points, 5 steps) to 2.1 min (16 atoms, 384 k-points, spin-polarised, 5 steps) on 16 vCPUs (Intel Xeon), summing to 3.8 min.", "r²SCAN single point, 13 runs (8 atoms): from 6 s (288 k-points, light settings) to 74 s (288 k-points, spin-polarised, light settings) on 4 vCPUs, summing to 7.2 min.", "r²SCAN single point, 8 runs (spin-polarised): from 29 s (8 atoms, 768 k-points) to 81 s (16 atoms, 144 k-points, light settings) on 16 vCPUs, summing to 5.6 min.", "r²SCAN single point with band energies (8 atoms, 768 k-points, bands at 346 k-points, spin-polarised): 41 s on 16 vCPUs (Intel Xeon).", "r²SCAN single point with density of states (8 atoms, 216 k-points, 1,728-point k-mesh for the density of states, spin-polarised): 30 s on 16 vCPUs (Intel Xeon).", "r²SCAN+SOC single point with density of states (8 atoms, 216 k-points, 1,728-point k-mesh for the density of states): 77 s on 16 vCPUs (Intel Xeon).", "Together these used 9.5 vCPU-hours."]}}